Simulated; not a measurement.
{"formula": "W3MoSe4S4", "space_group": "P3m1", "property": "effective masses", "method": {"name": "r²SCAN+rVV10 without spin–orbit coupling or phonons, as the bare bands' conductivity masses, averaged over each edge's carriers at 300 K", "program": "The DFT code and BoltzTraP2 26.3.1", "known_error": "In our tests against HSE06 with spin–orbit coupling, r²SCAN's mean masses were 8% off for the electrons of 12 semiconductors and 13% off for the holes of nine, which were mostly too light."}, "notes": ["A carrier's mass is the harmonic mean over directions.", "The distance to the next band is the least at one k-point, among the states within 0.1 eV of the edge.", "Spin–orbit coupling on its heavy atoms can change the masses markedly.", "Values are capped at 50 mₑ. A heavier mass is only rough, and the interpolation's noise can make it far too light.", "The remaining notes are on the crystal's structure and ground state.", "With spin–orbit coupling a gap in r²SCAN+rVV10 is usually too narrow, so it needn't be nearer the real one than the gap without."], "caution": "Some of these results are doubtful; see the notes after them.", "values": {"electron_mass_mₑ": 0.64, "electron_masses_by_direction_mₑ": {"in the ab plane": 0.43, "along c": "over 50"}, "electron_density_of_states_mass_mₑ": 1.2, "effective_density_of_conduction_states_at_300_K_per_cm3": 3.5e+19, "conduction_bottom_at": "K", "distance_to_the_next_conduction_band_eV": 0.32, "hole_mass_mₑ": 0.98, "hole_masses_by_direction_mₑ": {"in the ab plane": 0.75, "along c": 2.6}, "hole_density_of_states_mass_mₑ": 0.92, "effective_density_of_valence_states_at_300_K_per_cm3": 2.2e+19, "valence_top_at": "Γ", "distance_to_the_next_valence_band_eV": 0.06}, "structure": {"cell": {"a": 3.234, "c": 25.621}, "sites": [["W", "1a", 0, 0, 0], ["W", "1a", 0, 0, 0.4908], ["W", "1b", "1/3", "2/3", 0.741], ["Mo", "1b", "1/3", "2/3", 0.2495], ["Se", "1a", 0, 0, 0.6751], ["Se", "1a", 0, 0, 0.807], ["Se", "1b", "1/3", "2/3", 0.0659], ["Se", "1b", "1/3", "2/3", 0.934], ["S", "1a", 0, 0, 0.1895], ["S", "1a", 0, 0, 0.3094], ["S", "1b", "1/3", "2/3", 0.4306], ["S", "1b", "1/3", "2/3", 0.551]], "relaxed_in": "r²SCAN+rVV10", "starting_structure": "a calculated one from the Alexandria database"}, "ground_state": {"method": "r²SCAN+rVV10", "program": "dft", "energy_above_hull_meV_per_atom": 29, "magnetic_order": "none"}, "notes_on_the_results": {"notes": ["Electrons, whose edge lies at K: 0.43 mₑ in the ab plane and over 100000 along c, with a harmonic mean of 0.64. Their density-of-states mass, with all bands and valleys, is 1.24 mₑ. At the edge's own wavevector, the next band lies 0.32 eV higher. Among the states within 0.1 eV of the edge, that vertical distance is no smaller.", "With spin–orbit coupling the valence top is at K, so the holes' masses may differ from these.", "The remaining notes are on the crystal's structure and ground state.", "The crystal's relaxation moved far from the starting structure.", "Another structure of this formula, one from the Materials Project in space group P3m1 too but with its atoms arranged differently, lies 15 meV per atom below the crystal.", "At its size, the gap in r²SCAN+rVV10 is typically 20 to 40% too narrow, by our tests, and can be under half the real one."]}, "run_times": {"this_property": ["r²SCAN+rVV10 single point with band energies, 5 runs (12 atoms, 144 k-points): from 10 s (bands at 42 k-points) to 38 s (bands at 320 k-points) on 16 vCPUs (AMD EPYC), summing to 1.8 min.", "r²SCAN+rVV10 single point with band energies, 2 runs (12 atoms, 144 k-points): 11 s (bands at 6 k-points) and 12 s (bands at 1 k-point) on 4 vCPUs (AMD EPYC).", "BoltzTraP2, band interpolation and Boltzmann transport (12 atoms, 5 bands, 191 irreducible k-points): 19 s on 4 vCPUs (AMD EPYC).", "Together these used 32 vCPU-minutes."]}}